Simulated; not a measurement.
{"formula": "Ba3Au2Zn", "space_group": "P4/mmm", "property": "Bader charges", "method": {"name": "r²SCAN, with Bader's analysis of the density", "program": "our DFT code", "known_error": "In our tests on over 100 crystals, our DFT code's and VASP's mean charges of an element differed by 0.01 e in the median, and by about 0.3 e at most, in perchlorates, where our DFT code's match a calculation with all the electrons."}, "notes": ["Sites are numbered by element in the order of the structure's list, and are given only where an element's atoms differ by 0.05 e or more.", "A Bader charge is not an oxidation state: in a salt it's usually smaller, and in an alloy it also counts how the atoms share the space.", "Our own script averages the atoms' charges, and gives any maximum of the density on a bond between two like atoms of a non-metal or metalloid to those atoms.", "Electrons between the atoms, as in an electride, count as an atom's unless the density has a maximum there.", "The values leave out spin–orbit coupling."], "structure": {"cell": {"a": 4.01, "c": 12.12}, "sites": [["Ba", "1a", 0, 0, 0], ["Ba", "2g", 0, 0, 0.3276], ["Au", "2h", 0.5, 0.5, 0.1655], ["Zn", "1d", 0.5, 0.5, 0.5]], "relaxed_in": "r²SCAN", "starting_structure": "a guess, made by putting other elements into a structure that a learned potential had relaxed, and scaling its cell"}, "values": {"mean_charges_e": {"Ba": 1.17, "Au": -1.26, "Zn": -1.01}, "charges_of_unlike_sites_e": {"Ba1": 1.24, "Ba2": 1.14}, "mean_basin_volumes_Å3": {"Ba": 28.6, "Au": 36.8, "Zn": 35.4}}, "ground_state": {"method": "r²SCAN", "program": "our DFT code", "energy_above_hull_meV_per_atom": 42, "magnetic_order": "none"}, "notes_on_the_results": {"notes": ["The remaining notes are on the crystal's structure and ground state.", "Another structure of this formula, one from Alexandria in space group Pnma, lies 26 meV per atom below the crystal."]}, "run_times": {"this_property": ["Our DFT code, r²SCAN single point with Bader charges (6 atoms, 432 k-points): 28 s on 4 vCPUs (Intel Xeon)."]}}